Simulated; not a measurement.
{"formula": "Sc2GeS4", "space_group": "Pnma", "property": "electric field gradients and quadrupole couplings", "method": {"name": "r²SCAN", "program": "dft", "known_error": "In our tests on 74 crystals, 83 quadrupole couplings of various elements lay typically 10% from the measured ones, and within 25% four times in five, though small ones can be far off."}, "notes": ["The gradients are for atoms at rest. Vzz is the tensor's principal value of largest size. A coupling is the size of eQVzz/h, for the isotope's tabulated quadrupole moment Q (Stone, IAEA, INDC(NDS)-0833, 2021). A site's number counts its element's sites in the structure's order.", "The remaining notes are on the crystal's structure and ground state.", "The gap in r²SCAN is typically 20 to 30% too narrow, by our tests."], "caution": "Some of these results are doubtful; see the notes after them.", "structure": {"cell": {"a": 11.869, "b": 3.719, "c": 13.451}, "sites": [["Sc", "4c", 0.0797, 0.25, 0.1195], ["Sc", "4c", 0.0823, 0.25, 0.5863], ["Ge", "4c", 0.3055, 0.25, 0.329], ["S", "4c", 0.0827, 0.25, 0.9255], ["S", "4c", 0.2884, 0.25, 0.6644], ["S", "4c", 0.3784, 0.25, 0.9667], ["S", "4c", 0.4631, 0.25, 0.2204]], "relaxed_in": "r²SCAN", "starting_structure": "a calculated one from the Alexandria database"}, "values": {"sites": {"Sc1": {"Vzz_1e21_V_per_m2": 0.51, "asymmetry": 0.58, "Vzz_axis": "at 59° to its shortest bond (to S)", "isotope": "45Sc", "quadrupole_coupling_size_MHz": 2.73, "highest_NQR_line_MHz": 0.564}, "Sc2": {"Vzz_1e21_V_per_m2": 0.45, "asymmetry": 0.8, "Vzz_axis": "along a", "isotope": "45Sc", "quadrupole_coupling_size_MHz": 2.37, "highest_NQR_line_MHz": 0.473}, "Ge": {"Vzz_1e21_V_per_m2": -14.2, "asymmetry": 0.06, "isotope": "73Ge", "quadrupole_coupling_size_MHz": 67.2, "highest_NQR_line_MHz": 11.2}, "S1": {"Vzz_1e21_V_per_m2": -6.22, "asymmetry": 0.31, "isotope": "33S", "quadrupole_coupling_size_MHz": 10.4, "highest_NQR_line_MHz": 5.3}, "S2": {"Vzz_1e21_V_per_m2": 2.35, "asymmetry": 0.49, "isotope": "33S", "quadrupole_coupling_size_MHz": 3.94, "highest_NQR_line_MHz": 2.05}, "S3": {"Vzz_1e21_V_per_m2": 0.68, "asymmetry": 0.92, "isotope": "33S", "quadrupole_coupling_size_MHz": 1.15, "highest_NQR_line_MHz": 0.649}, "S4": {"Vzz_1e21_V_per_m2": 7.45, "asymmetry": 0.49, "isotope": "33S", "quadrupole_coupling_size_MHz": 12.5, "highest_NQR_line_MHz": 6.49}}}, "ground_state": {"method": "r²SCAN", "program": "dft", "energy_above_hull_meV_per_atom": 78, "magnetic_order": "none"}, "notes_on_the_results": {"notes": ["Where the asymmetry is near 1, Vzz's sign and axis say little."]}, "run_times": {"this_property": ["r²SCAN single point with electric field gradients (28 atoms, 84 k-points): 16 s on 16 vCPUs (AMD EPYC)."]}}